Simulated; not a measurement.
{"formula": "C4H11Br2N", "space_group": "Pnma", "property": "electric field gradients and quadrupole couplings", "method": {"name": "r²SCAN+rVV10", "program": "dft", "known_error": "In our tests on 74 crystals, 83 quadrupole couplings of various elements lay typically 10% from the measured ones, and within 25% four times in five, though small ones can be far off."}, "notes": ["The gradients are for atoms at rest. Vzz is the tensor's principal value of largest size. A coupling is the size of eQVzz/h, for the isotope's tabulated quadrupole moment Q (Stone, IAEA, INDC(NDS)-0833, 2021). A site's number counts its element's sites in the structure's order.", "Our tests had no ²H, and no ¹⁴N in a molecule. Where water or a CH₃, NH₃ or NH₄ group turns, a measured coupling is an average, and can be far smaller.", "The remaining notes are on the crystal's structure and ground state.", "In a crystal of molecules, the gap in r²SCAN+rVV10 was typically 35 to 45% narrower than by G₀W₀ in our tests."], "caution": "Some of these results are doubtful; see the notes after them.", "structure": {"cell": {"a": 19.437, "b": 6.913, "c": 5.617}, "sites": [["C", "4c", 0.0408, 0.25, 0.1443], ["C", "4c", 0.1631, 0.25, 0.1861], ["C", "8d", 0.1092, 0.0738, 0.8505], ["H", "4c", -0.0013, 0.25, 0.0158], ["H", "8d", 0.0397, 0.1199, 0.2537], ["H", "8d", 0.0649, 0.079, 0.7325], ["H", "8d", 0.1073, 0.5535, 0.9647], ["H", "8d", 0.1567, 0.0754, 0.7484], ["H", "8d", 0.1577, 0.1184, 0.2912], ["N", "4c", 0.1069, 0.25, 0.0046], ["Br", "4c", 0.2552, 0.25, 0.0503], ["Br", "4c", 0.4179, 0.25, 0.884]], "relaxed_in": "r²SCAN+rVV10", "starting_structure": "a measured one from the Crystallography Open Database"}, "values": {"sites": {"C1": {"Vzz_1e21_V_per_m2": 4.61, "asymmetry": 0.02}, "C2": {"Vzz_1e21_V_per_m2": -3.98, "asymmetry": 0.81}, "C3": {"Vzz_1e21_V_per_m2": 4.3, "asymmetry": 0.05}, "H1": {"Vzz_1e21_V_per_m2": 2.59, "asymmetry": 0.09, "isotope": "2H", "quadrupole_coupling_size_MHz": 0.179, "highest_NQR_line_MHz": 0.138}, "H2": {"Vzz_1e21_V_per_m2": 2.62, "asymmetry": 0.08, "isotope": "2H", "quadrupole_coupling_size_MHz": 0.181, "highest_NQR_line_MHz": 0.139}, "H3": {"Vzz_1e21_V_per_m2": 2.7, "asymmetry": 0.06, "isotope": "2H", "quadrupole_coupling_size_MHz": 0.186, "highest_NQR_line_MHz": 0.143}, "H4": {"Vzz_1e21_V_per_m2": 2.61, "asymmetry": 0.08, "isotope": "2H", "quadrupole_coupling_size_MHz": 0.181, "highest_NQR_line_MHz": 0.139}, "H5": {"Vzz_1e21_V_per_m2": 2.77, "asymmetry": 0.07, "isotope": "2H", "quadrupole_coupling_size_MHz": 0.191, "highest_NQR_line_MHz": 0.147}, "H6": {"Vzz_1e21_V_per_m2": 2.59, "asymmetry": 0.06, "isotope": "2H", "quadrupole_coupling_size_MHz": 0.179, "highest_NQR_line_MHz": 0.137}, "N": {"Vzz_1e21_V_per_m2": 1.03, "asymmetry": 0.18, "isotope": "14N", "quadrupole_coupling_size_MHz": 0.509, "highest_NQR_line_MHz": 0.404}, "Br1": {"Vzz_1e21_V_per_m2": 79.7, "asymmetry": 0.05, "Vzz_axis": "towards a neighbouring C", "isotope": "79Br", "quadrupole_coupling_size_MHz": 595, "highest_NQR_line_MHz": 297}, "Br2": {"Vzz_1e21_V_per_m2": 3.78, "asymmetry": 0.41, "Vzz_axis": "at 43° to the line to its nearest atom, an H", "isotope": "79Br", "quadrupole_coupling_size_MHz": 28.2, "highest_NQR_line_MHz": 14.5}}}, "ground_state": {"method": "r²SCAN+rVV10", "program": "dft", "energy_above_hull_meV_per_atom": 135, "magnetic_order": "none"}, "notes_on_the_results": {"notes": ["By Löwdin's projections, Br1's p orbital along the axis of Vzz holds 1.17 electrons, and the two across it 1.96 each on average; Br2's p orbital along the axis of Vzz holds 1.89 electrons, and the two across it 1.92 each on average. These counts move charge from anions to cations, so they compare only between sites with like neighbours, and to about 0.03 electron. In our tests such counts followed large changes of a gradient, but not always those of about 10%.", "Where the asymmetry is near 1, Vzz's sign and axis say little."]}, "run_times": {"this_property": ["r²SCAN+rVV10 single point with electric field gradients (72 atoms, 48 k-points): 13 s on 16 vCPUs (AMD EPYC).", "r²SCAN+rVV10 single point (72 atoms, 48 k-points): 26 s on 16 vCPUs (AMD EPYC).", "Together these used 10 vCPU-minutes."]}}